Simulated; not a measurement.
{"formula": "BaAl4S7", "space_group": "Pmn2_1", "property": "point defect", "of": {"defect": "interstitial Al"}, "method": {"name": "HSE06 supercell at one k-point, with the atoms held where r²SCAN left them after a search in PBEsol, and corrected for its size", "program": "VASP 6.6.1, with our DFT code for the band gap and the permittivities, and pydefect 0.10.1 for the correction", "known_error": "This sort of defect wasn't checked systematically, but donors' levels deeper than 0.1 eV were 0.3 eV from measured ones on average, and anion vacancies' 0.5 eV."}, "notes": ["Charges from +3 to +1 were calculated, in a supercell of 96 atoms whose images lie 12.5 Å apart. There, at one mean-value k-point, away from Γ, VASP relaxed eight defect structures with PBEsol, and then, with r²SCAN, the best at each charge that the defect held. A relaxation stops, often at its first step in the second functional, once it is predicted to gain under 4 meV more in the first or 8 meV in the second, and that gain is counted. One that runs out of steps may have up to 50 meV left. The size correction (after Kumagai and Oba) uses a static permittivity of 11.4 to 14.5 by axis.", "Each charge's spin was chosen at a k-point that splits degenerate levels, and in PBEsol unless another came close there, so a higher one may be the true one. Only its likeliest places were calculated, so a lower one may have been missed. Only the nearest neighbours are listed, so longer bonds may be left out.", "The remaining notes are on the crystal's structure and ground state.", "The gap in r²SCAN is typically 20 to 30% too narrow, by our tests."], "caution": "Some of these results are doubtful; see the notes after them.", "values": {"host_band_gap_eV": 4.15, "stable_charges": [3, 2, 1, 0], "further_charges_may_be_stable": true, "transition_levels": [{"charges": "+3/+2", "above_valence_band_eV": 1.17, "below_conduction_band_eV": 2.99}, {"charges": "+2/+1", "above_valence_band_eV": 1.99, "below_conduction_band_eV": 2.17}, {"charges": "+1/0", "above_valence_band_eV": null, "below_conduction_band_eV": null}]}, "structure": {"cell": {"a": 14.908, "b": 6.253, "c": 5.924}, "sites": [["Ba", "2a", 0, 0.1566, 0], ["Al", "4b", 0.1194, 0.6711, 0.4009], ["Al", "4b", 0.2479, 0.1848, 0.4179], ["S", "2a", 0, 0.856, 0.5152], ["S", "4b", 0.1168, 0.3283, 0.5058], ["S", "4b", 0.1193, 0.6939, 0.0232], ["S", "4b", 0.2511, 0.1672, 0.0286]], "relaxed_in": "r²SCAN", "starting_structure": "a measured one from the Crystallography Open Database"}, "ground_state": {"method": "r²SCAN", "program": "our DFT code", "energy_above_hull_meV_per_atom": 0, "magnetic_order": "none"}, "notes_on_the_results": {"notes": ["VASP then ran HSE06 on three of the defect's structures and on the perfect cell, with the atoms held. Those are the states that were stable in r²SCAN or might become so, and the hybrid hasn't tested any other charge. The valence-band top is the perfect cell's highest level, moved by r²SCAN's step from its k-point to the true top, and the gap of 4.2 eV is HSE06's by our DFT code.", "As the Fermi level rises through the gap, the defect's charge goes from +3 to +2, then +1, then 0. (+3/+2) lies 1.17 eV above the valence-band top and 2.99 eV below the conduction-band bottom. (+2/+1) lies 1.99 eV above the valence-band top and 2.17 eV below the conduction-band bottom. (+1/0) isn't settled: at a charge of 0, its electron might trap itself in so polar a crystal, and no distortion that would trap it was calculated. It isn't known whether the defect can turn negative.", "Counting from the valence-band top, the study from r²SCAN's energies, in the same gap, has (+3/+2) at 1.18 eV; (+2/+1) at 2.19 eV; (+1/0) not settled.", "At a charge of +3, it has 5 S at 2.21 to 2.60 Å. At a charge of +2, with one unpaired electron and 47% of the atoms' spin on one Al, it has 3 S at 2.27 to 2.39 Å. At a charge of +1, it has 3 S at 2.40 to 2.53 Å.", "HSE06 often makes so wide a gap too narrow, by a few tenths of an eV or, in the widest, by over 2 eV, so levels may lie further from one edge or both than is given, and one just inside the true gap may be missed."]}, "run_times": {"this_property": ["Our DFT code, r²SCAN single point (24 atoms, 18 k-points): 18 s on 4 vCPUs (AMD EPYC).", "Our DFT code, HSE06 single point with band energies (24 atoms, 12 k-points, bands at 3 k-points): 92 s on 16 vCPUs (AMD EPYC).", "Our DFT code, r²SCAN single point with band energies (24 atoms, 36 k-points, bands at 4 k-points): 26 s on 4 vCPUs (AMD EPYC).", "Our DFT code, r²SCAN DFPT Γ-point phonons, permittivity and Born charges with their ground state (24 atoms, 18 k-points, further k-points of its own for the field's response): 72 s on 16 vCPUs (AMD EPYC).", "Our DFT code, r²SCAN DFPT Γ-point phonons with their ground state (24 atoms, 72 k-points): 2.1 min on 16 vCPUs (AMD EPYC).", "pydefect, finite-size charge corrections, 14 runs: 2 to 4 s each on 4 vCPUs, summing to 40 s.", "Its runs, timed or not, include those on the perfect crystal, and the semilocal search for the defect's structures."]}}